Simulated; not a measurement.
{"step": "MoH2Cp2* → MoHCp2* + H*", "covered_by": "H*, 12 in the cell, or 7.3 a nm²", "abbreviations": {"Cp": "cyclopentadienyl, C5H5"}, "face": "tetragonal MoSi₂(112)", "about": "Part of a network of reactions for the thermal atomic layer deposition of MoSi2 on itself. The slab was cut from the crystal at rev-vdW-DF2's lattice (a = 3.215, c = 7.867 Å), and is 8.3 Å thick, with its lowest 57% of atoms held and Si outermost. In rev-vdW-DF2 it had the lowest surface energy of 19 endings of 9 low-index faces that aren't polar, each in its smallest cell, at chemical potentials midway between those of the film's equilibria with its two neighbouring solids. In rev-vdW-DF2's tests of this slab with Cl, CO and an adatom, a finer k-mesh than the energies' moved an energy of adsorption by up to 0.02 eV (1.8%), a wider cell (where the site was the same) by 0.03 eV (2.3%), and more held layers by 0.09 eV (7.4%), where the percentages are of those energies' mean size. Its outer atoms shift off their symmetric places, in patterns that lie within 0.02 eV a cell of one another. The film is taken to be this form of the crystal, though it may grow in another, or be amorphous.", "method": "Plane-wave PAW DFT in our DFT code. rev-vdW-DF2 made the structures and vibrations, from starts that learned potentials proposed, and r²SCAN+rVV10, optB88-vdW and RPBE are single points on those structures. optB88-vdW is close kin to rev-vdW-DF2, so their agreement shows little. RPBE has no dispersion, so it binds large fragments too weakly, to the slab and to each other. A star marks what is adsorbed. Energies are electronic, with no zero-point energy unless they say so. PET-MAD ran with D3 dispersion. The slab is Mo32Si80, with its lowest 64 atoms held, in a cell of 1.65 nm² by 27.5 Å, with a dipole correction. Its k-mesh is 2×2 shifted for structures and 2×2 shifted for energies, which are extrapolated from a Gaussian smearing of 0.2 eV. Each energy had a search for lower electronic states. rev-vdW-DF2's also tested for a magnet, and the other methods have spin only where it found one. In a bond or a structure the slab's atoms are marked (s) and the layer's (l), and z is from the slab's highest atom under the layer alone. Atoms count as bonded within 1.22 times the sum of their covalent radii plus 0.1 Å, and hollows of different stacking aren't told apart. Wavenumbers are with the slab held still, so by the reduced mass the stretch of a bond to one of its atoms is too low, by up to about half where that atom is much the lighter. The layer is held still too, so the stretch of a heavy atom's bond to one of its light atoms can be several times too low. The layer's copies are spectators, and whatever the equation names is added to them. Every structure has that same count, which stay whole on the slab but are arranged anew, and its energy is taken against the layer alone, as its own search arranged it, which needn't be the lowest way. What is added can squeeze the spectators into the rest of a small cell, which can cost more than on a wide face at this coverage. Only a metal atom that is added, bare or in a complex, may bond to spectators, and not if one of its ligands is their like. Any other bond to one counts as another species, and so as another step. Whether such a layer would form, or last at a process's temperature, isn't tested here. Each reactant and product is at its lowest found, in a cell of its own with the whole layer. But MoH2Cp2* was sought by landing the free molecule, so a lower form may lie behind a barrier. A path may pass through such a form, and the values still count from the given one.", "the_layer_alone_in_rev-vdW-DF2": {"copies_by_their_bonds": {"H to 1 Si": 8, "H to 1 Mo and 1 Si": 4}}, "search": "The learned potential PET-MAD began 18 scans and 40 guesses with the bonds half made, tried tops in 80 further arrangements of the spectators, and refined the lowest. A further search put DFT's top on the clean face among the spectators. DFT tried only the lowest few paths, and a lower one may exist. Moves between sites, of the spectators too, are taken to be faster than the step.", "known_errors": ["Against 15 barriers of small molecules on Ru, Rh, Ir and NiAl, derived from measurements (three are those of functionals that match molecular beams, one of them RPBE), the mean absolute error was 0.41 eV (46% of the mean size) in rev-vdW-DF2, 0.50 (55%) in r²SCAN+rVV10, 0.35 (39%) in optB88-vdW and 0.16 (18%) in RPBE. On average rev-vdW-DF2 put the 7 from the gas 0.56 eV (77%) too low, the 5 splittings on the surface 0.29 eV (31%) too low and the 3 recombinations 0.28 eV (22%) too high. In rev-vdW-DF2, 29 differences between them of over 0.2 eV (0.87 on average) were 58% off, and 86% had the right sign. So rev-vdW-DF2 missed our pass mark (0.2 eV and 25%, with differences under 50% off and 85% right in sign). RPBE met it. Trends between faces are barely tested. No measured case had a halogen, a precursor or a large ligand, or was on Mo or a silicide.", "In all 26 whole reactions that were checked against tabulated enthalpies (of metal halides, carbonyls and RuO₄), all four methods put the way from the gaseous precursor to the film too far uphill, by a mean 1.6 to 1.9 eV a molecule (47% to 57% of the mean size). Their spread doesn't show this error, and how it's shared among the steps is unknown.", "That check is of clean faces. Among spectators only two values were checked, water's binding among O on Ru and CO's barrier to burning among O on Rh (with 0.44 of a layer, against the measured 0.5), and the mean absolute error was 0.18 eV (20% of the mean size) in rev-vdW-DF2, 0.33 (37%) in r²SCAN+rVV10, 0.18 (21%) in optB88-vdW and 0.27 (30%) in RPBE. These are too few for a pass.", "A lower arrangement may exist. A fragment that is no step's reactant has seldom had such a start.", "Of 161 random states and tops on covered faces, a search twice as long from another seed found one lower by over 0.1 eV for 29 (18%), by 1.12 eV at most, and only a higher one for 25. It found one for 1 of the 2 that had none.", "In 14 random cases with no spin in the narrower cells, VASP's r²SCAN+rVV10 gave the saddles' heights over their two ends within 0.008 eV of this program's on average (1.0% of their mean size), and 0.04 eV at worst."], "outcome": "The top is a saddle that was converged on DFT's forces, with a negative curvature along its mode. DFT relaxations from its two sides gave the structures before and after it. Those could stop at 0.05 eV/Å, so either may be a shelf and no true minimum.", "top_above_the_reactants_eV": {"covered": {"rev-vdW-DF2": 0.63, "r²SCAN+rVV10": 0.71, "optB88-vdW": 0.64, "RPBE": 0.71, "range": "0.08 eV, 12% of their mean size (0.08 eV without RPBE)"}}, "top_above_the_free_molecule_eV": {"covered": {"rev-vdW-DF2": -0.77, "r²SCAN+rVV10": -0.85, "optB88-vdW": -0.8, "RPBE": 0.75, "range": "1.60 eV, 202% of their mean size (0.08 eV without RPBE)", "signs": "differ, but only by RPBE's"}, "clean": {"rev-vdW-DF2": -0.97, "r²SCAN+rVV10": -1.05, "optB88-vdW": -0.99, "RPBE": 0.45}}, "rise_of_the_top_from_the_clean_face_eV": {"rev-vdW-DF2": 0.2, "r²SCAN+rVV10": 0.2, "optB88-vdW": 0.19, "RPBE": 0.29, "range": "0.10 eV, 45% of their mean size (0.01 eV without RPBE)", "signs": "agree"}, "rates": {"about": "By transition-state theory, at kT/h over the highest in free energy of the top and the two sides, with no tunnelling, diffusion or count of equivalent paths. Where two fragments meet, a constant is per site, and is to be multiplied by both coverages. The adsorbate's atoms vibrate harmonically on a rigid slab, with imaginary modes and those under 50 cm⁻¹ raised to that, which understates the entropy of what is loosely bound. They leave out the layer's own vibrations and the entropy of its arrangements. The products apart have no energy here, so no rise to them is counted.", "°C": [200, 300, 400], "forward": {"rev-vdW-DF2_zero_point_change_to_the_top_eV": -0.08, "rev-vdW-DF2_prefactor_over_the_top_at_300_°C_per_s": "4.2e+12", "log10_rate_constant_per_s": {"rev-vdW-DF2": [6.7, 7.8, 8.5], "r²SCAN+rVV10": [5.8, 7.0, 7.9], "optB88-vdW": [6.6, 7.7, 8.5], "RPBE": [5.9, 7.1, 7.9], "range": [0.9, 0.8, 0.6], "range_without_RPBE": [0.9, 0.8, 0.6]}}, "from_the_gas": {"about": "Of an ideal gas that is trapped at every collision, and then either leaves or takes this step, on 15 sites a nm². It assumes a free way to where the path begins, which may be a ready hole in the layer, so the real chance may be orders of magnitude lower.", "collisions_per_site_and_s_at_10_Pa": [5300.0, 4900.0, 4500.0], "log10_chance_per_collision_if_the_way_in_is_free": {"rev-vdW-DF2": [0.0, 0.0, 0.0], "r²SCAN+rVV10": [0.0, 0.0, 0.0], "optB88-vdW": [0.0, 0.0, 0.0], "RPBE": [-12.6, -11.1, -10.1], "range": [12.6, 11.1, 10.1], "range_without_RPBE": [0.0, 0.0, 0.0]}}}, "in_rev-vdW-DF2": {"apart": {"MoH2Cp2*": "Mo to 1 Si; H to 1 Si", "H*": "H to 1 Mo"}, "along_the_path": {"before": {"eV_against_the_top_on_the_structures_mesh": -0.63, "parting_Mo1–H23_Å": 1.7, "bonded": "Mo to 1 Si"}, "top": {"eV_against_the_top_on_the_structures_mesh": 0.0, "parting_Mo1–H23_Å": 2.4, "bonded": "Mo to 1 Si; H to 2 Si"}, "after": {"eV_against_the_top_on_the_structures_mesh": -0.44, "parting_Mo1–H23_Å": 3.92, "bonded": "Mo to 1 Si; H to 1 Si"}}, "at_the_top": {"bonds_to_the_slab_Å": {"Mo1–Si(s)": [2.72], "H23–Si(s)": [1.8, 1.82]}, "own_bonds_Å": {"Mo1–C2": 2.33, "Mo1–C4": 2.33, "C2–C4": 1.43, "Mo1–C6": 2.32, "C4–C6": 1.42, "Mo1–C8": 2.27, "C6–C8": 1.44, "Mo1–C10": 2.32, "C2–C10": 1.42, "C8–C10": 1.43, "Mo1–C12": 2.33, "Mo1–C14": 2.32, "C12–C14": 1.42, "Mo1–C16": 2.27, "C14–C16": 1.43, "Mo1–C18": 2.29, "C16–C18": 1.44, "Mo1–C20": 2.33, "C12–C20": 1.42, "C18–C20": 1.42, "Mo1–H22": 1.7}, "bader_charge_e": -0.03, "bader_charges_e": {"Mo1": 1.17, "C2": -0.12, "C4": -0.12, "C6": -0.13, "C8": -0.15, "C10": -0.1, "C12": -0.14, "C14": -0.14, "C16": -0.14, "C18": -0.13, "C20": -0.09}, "work_function_eV": {"the_layer_alone": 4.85, "with_it": 3.62}, "wavenumbers_cm-1": "643i 33 44 59 63 86 94 116 161 181 309 330 341 376 379 412 540 580 585 593 598 753 769 777 795 810 816 820 823 825 831 843 855 888 892 903 921 979 988 1005 1009 1042 1048 1052 1060 1064 1109 1112 1237 1243 1341 1346 1361 1367 1397 1402 1414 1423 1852 3064 3114 3128 3134 3135 3143 3147 3151 3161 3163", "to_the_nearest_spectators_Å": ["H9–H(l) 2.27", "H15–H(l) 2.46", "H7–H(l) 2.57"], "structure_Å": "Mo1 0.00 0.00 2.84; C2 -1.00 -1.17 4.59; H3 -0.70 -0.99 5.62; C4 -2.03 -0.46 3.88; H5 -2.65 0.33 4.29; C6 -2.09 -0.96 2.56; H7 -2.79 -0.65 1.79; C8 -1.07 -1.96 2.44; H9 -0.85 -2.55 1.55; C10 -0.42 -2.11 3.71; H11 0.38 -2.81 3.94; C12 1.16 1.95 2.30; H13 1.41 2.22 1.27; C14 -0.02 2.31 3.00; H15 -0.83 2.93 2.61; C16 0.08 1.74 4.30; H17 -0.65 1.83 5.10; C18 1.33 1.02 4.40; H19 1.70 0.50 5.27; C20 2.00 1.17 3.15; H21 2.97 0.76 2.89; H22 1.34 -0.96 2.43; H23 -0.80 0.92 0.78; Si(s) 0.27 -0.38 0.16; Si(s) -0.36 1.95 -0.66; H(l) -2.59 -4.00 1.48; H(l) -3.02 2.96 1.50; H(l) -3.88 1.22 0.40"}}, "doubts": ["The barrier to getting through the layer from the gas has no estimate here, and may be what limits this step.", "Some of these results are doubtful; see the notes after them."], "notes_on_the_results": {"doubts": ["MoH2Cp2*, with the layer, moves an atom of the slab by about 0.76 Å, so it doesn't simply lie on the face as that was cut.", "The top, with the layer, moves an atom of the slab by about 0.79 Å, so it doesn't simply lie on the face as that was cut."]}, "run_times": ["a search for a fragment's layers with the learned potential PET-MAD (151 atoms): 2,622 s on 16 vCPUs (AMD EPYC).", "anneals by molecular dynamics, and relaxations with a learned potential, and not DFT (124 atoms): 107 s on one shared H100.", "relaxations with a learned potential, and not DFT (124 atoms): 2 s on one shared H100.", "rev-vdW-DF2 relaxation of a slab in our DFT code, 5 runs (124 atoms): 67 to 151 s each on 16 vCPUs (AMD EPYC, Intel Xeon).", "rev-vdW-DF2 single point on a slab in our DFT code, with a search for lower electronic states, 4 runs (124 to 147 atoms): 38 to 501 s each on 16 vCPUs (AMD EPYC, Intel Xeon).", "a search for a fragment's poses with the learned potential PET-MAD (135 atoms): 1,533 s on 16 vCPUs (AMD EPYC).", "a search for a step's saddles with the learned potential PET-MAD, 3 runs (135 to 147 atoms): 655 to 3,269 s each on 16 vCPUs (AMD EPYC, Intel Xeon).", "a search for a fragment's poses among spectators with the learned potential PET-MAD (147 atoms): 1,384 s on 16 vCPUs (AMD EPYC).", "rev-vdW-DF2 search for a saddle and its ends in our DFT code, with the learned potential PET-MAD choosing the steps (147 atoms): 1,627 s on 16 vCPUs (AMD EPYC).", "r²SCAN+rVV10 single point on a slab in our DFT code, with a search for lower electronic states, 2 runs (124 to 147 atoms): 98 to 170 s each on 16 vCPUs (AMD EPYC, Intel Xeon).", "optB88-vdW single point on a slab in our DFT code, with a search for lower electronic states, 2 runs (124 to 147 atoms): 36 to 162 s each on 16 vCPUs (AMD EPYC, Intel Xeon).", "RPBE single point on a slab in our DFT code, with a search for lower electronic states, 2 runs (124 to 147 atoms): 22 to 114 s each on 16 vCPUs (AMD EPYC, Intel Xeon).", "rev-vdW-DF2 force constants of an adsorbate by finite differences in our DFT code, 4 runs (147 atoms): 759 to 1,055 s each on 16 vCPUs (AMD EPYC)."]}